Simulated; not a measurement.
{"formula": "W6Co6C", "space_group": "Fd-3m", "property": "thermal expansion", "method": {"name": "the quasi-harmonic approximation to first order (Grüneisen's relation), by finite displacements in r²SCAN", "program": "The DFT code for the forces and stresses, with our own scripts for the phonons and their sums", "known_error": "In our test of r²SCAN on 24 metals, mostly elements, the mean coefficient near 300 K was typically 10% from the measured one, and nine in ten were within 27%."}, "notes": ["The phonons are frozen waves at one special wavevector, in a supercell of 52 atoms, with the crystal pulled and pushed by up to 0.8%.", "The modes and the stiffness are kept as at 0 K, so above 300 K a real crystal's coefficient usually rises further than these do.", "The full quasi-harmonic approximation, which lets the crystal soften as it swells and here, as a simplification, takes each frequency as a straight line in the strain, is no surer than the first order.", "In our test, a finer set of wavevectors typically moved the Grüneisen parameter of a group of modes by under 0.1, but by up to 0.4, and its mean frequency by up to 6%.", "The listed modes are at the volume of 0 K, and their Grüneisen parameters are for pressure from all sides. A single mode's is less sure than a group's, above all at a low frequency.", "Left out are defects, melting and other changes of phase, and any anharmonicity beyond the modes' shift with strain.", "The spins are held in their order of 0 K at every temperature, so the change of volume as that order is lost, as in Invar, is left out too, as is their heat capacity.", "In our test of r²SCAN on magnetic metals, the mean coefficient was 1% too high for Fe, 18% too high for Co, 19% too low for Ni (against values from memory), and 2.4 times the measured one for Cr, which is near its Néel point.", "A mean coefficient is over the directions, and at one temperature unless a range is named. The bulk moduli are Reuss's bound. Those at 0 and 300 K are the static lattice's at those temperatures' volumes, so they have only the softening that comes from swelling. The modes are grouped by frequency, and their Grüneisen parameters are weighted by heat capacity. Those, the thermal pressures and any compliances are at the volume of 0 K with zero-point motion, and the mean coefficient is the thermal pressure over three times the modulus there.", "The values leave out spin–orbit coupling.", "The remaining notes are on the crystal's structure and ground state.", "r²SCAN puts the magnetic metals Cr, Fe and Co too low in energy beside many of their compounds, so one that has been made can seem unstable, most of all where that element is among its competing phases.", "r²SCAN can give a metal moments that are too large, or that the real one lacks, and can choose the wrong order."], "structure": {"origin_choice": 2, "cell": {"a": 10.887}, "sites": [["W", "48f", 0.4278, 0.125, 0.125], ["Co", "16c", 0, 0, 0], ["Co", "32e", 0.2051, 0.2051, 0.2051], ["C", "8b", 0.375, 0.375, 0.375]], "relaxed_in": "r²SCAN", "starting_structure": "a calculated one from the Open Quantum Materials Database"}, "values": {"mean_linear_expansion_at_300_K_1e-6_per_K": 7.4, "mean_linear_expansion_by_temperature_1e-6_per_K": {"100 K": 4.7, "200 K": 6.8, "300 K": 7.4, "400 K": 7.7, "500 K": 7.8, "700 K": 8.0, "1000 K": 8.0, "1300 K": 8.0}, "mean_linear_expansion_from_300_to_1000_K_1e-6_per_K": 7.9, "fully_quasi_harmonic_expansion_at_300_K_1e-6_per_K": 7.7, "mean_gruneisen_parameter_at_300_K": 2.08, "mean_frequency_by_third_of_the_modes_cm-1": {"lowest": 112, "middle": 165, "highest": 363}, "gruneisen_parameter_by_third_of_the_modes": {"lowest": 2.3, "middle": 2.1, "highest": 1.9}, "part_of_mean_expansion_by_third_of_the_modes_1e-6_per_K": {"lowest": 2.9, "middle": 2.6, "highest": 1.9}, "thermal_pressure_at_300_K_MPa_per_K": 6.4, "zero_point_swelling_percent_of_volume": 0.35, "volume_at_300_K_Å3_per_atom": 12.51, "density_at_300_K_g_per_cm3": 15.0, "static_bulk_modulus_GPa": 290, "bulk_modulus_at_0_K_GPa": 287, "bulk_modulus_at_300_K_GPa": 282, "heat_capacity_at_constant_pressure_at_300_K_J_per_K_mol_atoms": 23.3, "specific_heat_at_300_K_J_per_g_K": 0.206, "electrons_part_of_heat_capacity_J_per_K_mol_atoms": 0.6, "calculated_wavevectors": [{"at": "X", "modes_as_cm-1_and_gruneisen_parameter": [[74, 1.9], [74, 1.9], [79, 1.8], [79, 1.8], [96, 3.0], [96, 3.0], [102, 1.9], [102, 1.9], [103, 1.9], [103, 1.9], [114, 2.0], [114, 2.0], [117, 1.9], [117, 1.9], [124, 2.5], [124, 2.5], [124, 2.6], [124, 2.6], [126, 2.8], [126, 2.8], [131, 2.2], [131, 2.2], [134, 2.6], [134, 2.6], [135, 2.6], [135, 2.6], [137, 1.4], [137, 1.4], [137, 1.9], [137, 1.9], [145, 2.0], [145, 2.0], [146, 2.0], [146, 2.0], [147, 2.2], [147, 2.2], [161, 2.3], [161, 2.3], [163, 2.3], [163, 2.3], [167, 2.5], [167, 2.5], [170, 2.31], [170, 2.31], [177, 1.95], [177, 1.95], [189, 2.7], [189, 2.7], [198, 2.29], [198, 2.29], [215, 2.14], [215, 2.14], [220, 2.02], [220, 2.02], [237, 2.26], [237, 2.26], [246, 2.22], [246, 2.22], [270, 2.13], [270, 2.13], [277, 1.85], [277, 1.85], [283, 2.07], [283, 2.07], [288, 2.05], [288, 2.05], [298, 1.73], [298, 1.73], [349, 1.97], [349, 1.97], [359, 1.97], [359, 1.97], [628, 1.42], [628, 1.42], [630, 1.42], [630, 1.42], [631, 1.41], [631, 1.41]]}]}, "ground_state": {"method": "r²SCAN", "program": "dft", "energy_above_hull_meV_per_atom": 40, "magnetic_order": "ferromagnetic"}, "notes_on_the_results": {"notes": ["The wavevectors were chosen by the learned potential PET-OMat, which gives 7.6 × 10⁻⁶/K for the mean coefficient at 300 K, on a structure that the potential relaxed and DFT didn't. In our tests on smaller cells such a set typically missed a denser one's mean coefficient by 1%, and one time in ten by 4%.", "No mode at these wavevectors has a negative Grüneisen parameter.", "In DFT the crystal has no imaginary mode at the wavevectors that were calculated for these numbers, near the volume that zero-point motion gives it. The electrons are smeared by 0.25 eV, which can hide an instability that comes from states near the Fermi level. The crystal is stable throughout the zone in the learned potential PET-OMat, on a structure that the potential relaxed and DFT didn't.", "A separate calculation of its harmonic spectrum, by frozen waves, found no imaginary mode at its own wavevectors."]}, "run_times": {"this_property": ["The learned potential PET-OMat, relaxation, and quasi-harmonic phonons in supercells (26-atom unit cell): 3.9 min on 4 vCPUs (AMD EPYC).", "r²SCAN single point, 9 runs (26 atoms, 5×5×5 k-mesh, spin-polarised): 75 to 87 s each on 4 vCPUs (Intel Xeon), summing to 12 min.", "r²SCAN single point, 13 runs (spin-polarised): from 23 s (26 atoms, 5×5×5 k-mesh) to 9.5 min (52 atoms, 54 k-points, 529 eV cutoff) on 16 vCPUs, summing to 51 min.", "Together these used 15 vCPU-hours."]}}